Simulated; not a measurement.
{"formula": "Ba3TiS5", "space_group": "I4/mcm", "property": "point defect", "of": {"defect": "Cl on S's site", "site": ["S", "4c", 0, 0, 0]}, "method": {"name": "DD-RSH-CAM supercell at one k-point, with the atoms held where r²SCAN+rVV10 left them after a search in PBEsol, and corrected for its size", "program": "VASP 6.6.1, with our DFT code for the band gap and the permittivities, and pydefect 0.10.1 for the correction", "known_error": "Seventeen donors' levels were 0.19 eV from measured ones on average, but the six deeper than 0.1 eV were 0.4 off and the worst 1.7."}, "notes": ["Charges from +1 to −1 were calculated, in a supercell of 72 atoms whose images lie 11.9 Å apart. There, at one mean-value k-point, away from Γ, VASP relaxed eleven defect structures with PBEsol, and then, with r²SCAN+rVV10, the best at each charge that the defect held. A relaxation stops, often at its first step in the second functional, once it is predicted to gain under 4 meV more in the first or 8 meV in the second, and that gain is counted. One that runs out of steps may have up to 50 meV left. The size correction (after Kumagai and Oba) uses a static permittivity of 14 to 24 by axis. Of two sites it is on the one that is lowest at a charge of +1, by 1.30 eV in PBEsol. Its other charges were started only there, and on another site its levels may differ.", "Only the nearest neighbours are listed, so longer bonds may be left out.", "A shallow level's depth isn't the hybrid's own, since the model takes its mass and permittivity from the study in r²SCAN.", "The remaining notes are on the crystal's structure and ground state.", "The gap in r²SCAN+rVV10 is typically 20 to 30% too narrow, by our tests."], "caution": "Some of these results are doubtful; see the notes after them.", "values": {"host_band_gap_eV": 2.72, "stable_charges": [1, 0], "transition_levels": [{"charges": "+1/0", "above_valence_band_eV": 2.62, "below_conduction_band_eV": 0.1, "kind": "shallow donor"}]}, "structure": {"cell": {"a": 8.421, "c": 13.869}, "sites": [["Ba", "4a", 0, 0, 0.25], ["Ba", "8h", 0.1612, 0.6612, 0], ["Ti", "4b", 0, 0.5, 0.25], ["S", "4c", 0, 0, 0], ["S", "16l", 0.1492, 0.6492, 0.3478]], "relaxed_in": "r²SCAN+rVV10", "starting_structure": "a measured one from the Crystallography Open Database"}, "ground_state": {"method": "r²SCAN+rVV10", "program": "our DFT code", "energy_above_hull_meV_per_atom": 0, "magnetic_order": "none"}, "notes_on_the_results": {"notes": ["VASP then ran DD-RSH-CAM on two of the defect's structures and on the perfect cell, with the atoms held. Those are the states that were stable in r²SCAN or might become so, and the hybrid hasn't tested any other charge. The valence-band top is the perfect cell's highest level, moved by r²SCAN's step from its k-point to the true top, and the gap of 2.7 eV is DD-RSH-CAM's by our DFT code. DD-RSH-CAM's share of exact exchange falls from 100% at short range to 18% at long range, which is the inverse of the crystal's electronic permittivity, and is half way between at 0.4 Å. Where a band edge is made of d levels whose shell isn't full, DD-RSH-CAM's gap can be far too wide: by 1 to 3 eV in the monoxides from MnO to NiO (Liu et al., 2020, J. Phys.: Condens. Matter 32, 015502). In our tests it is 0.7 eV too wide in TiO₂, whose shell is empty, and in LiCoO₂, whose cobalt has no moment, it is 6.5 eV where HSE06 gives 4.2.", "As the Fermi level rises through the gap, the defect's charge goes from +1 to 0. (+1/0) is shallow: no deeper state of its electron was found, and a hydrogen-like model with a calculated band mass of 2 free-electron masses binds it by roughly 0.1 eV. No negative state was found to be stable in the gap.", "Counting from the valence-band top, the study from r²SCAN+rVV10's energies, in HSE06's gap of 2.2 eV, has (+1/0) shallow, about 0.1 eV from the conduction-band bottom by a hydrogen-like model.", "At a charge of +1, it has 6 Ba at 3.24 to 3.69 Å and 8 S at 3.78 Å, where S had 6 Ba at 3.16 to 3.47 Å and 8 S at 3.84 Å.", "In DD-RSH-CAM some of the charge is in a band at a charge of 0, so that state is left out.", "At a charge of −1 the extra electrons spread widely from each of the search's usual starting structures that settled in PBEsol, whose conduction band lies too low. So four distorted starting structures were relaxed again at a k-point where that band lies 0.29 eV higher. None gave a settled structure with those electrons localised in the gap. A DX centre isn't ruled out.", "These further numbers aren't settled. A state at a charge of 0 isn't counted, since some of the charge is in a band. If it is counted, then by DD-RSH-CAM's own states, at +1 and 0, (+1/0) lies 0.25 eV below the conduction-band bottom. The energy of so spread an electron depends on the cell. At its one k-point, the perfect crystal's lowest empty level lies 0.12 eV above the conduction-band bottom, and the electron gains up to 0.26 eV by exchange with itself."]}, "run_times": {"this_property": ["Our DFT code, r²SCAN DFPT permittivity and Born charges with their ground state (18 atoms, 32 k-points, further k-points of its own for the field's response): 24 s on 16 vCPUs (AMD EPYC).", "Our DFT code, RPA@r²SCAN dielectric matrix at one q-point with its ground state (18 atoms, 1 k-point, 2,051 empty bands, 150 eV screening cutoff): 50 s on 16 vCPUs (AMD EPYC).", "Our DFT code, DD-RSH-CAM single point (18 atoms, 3×3×3 k-mesh): 86 s on 16 vCPUs (AMD EPYC).", "Our DFT code, DD-RSH-CAM's screened stand-in single point with band energies (18 atoms, 3×3×3 k-mesh, bands at 3 k-points): 2.5 min on 16 vCPUs (AMD EPYC).", "Our DFT code, r²SCAN single point, 2 runs (18 atoms): 11 s (3×3×3 k-mesh) and 15 s (75 k-points) on 4 vCPUs (AMD EPYC).", "Our DFT code, r²SCAN single point with band energies (18 atoms, 3×3×3 k-mesh, bands at 38 k-points): 11 s on 16 vCPUs (AMD EPYC).", "Our DFT code, r²SCAN single point with band energies, 2 runs (18 atoms): 17 s (75 k-points, bands at 4 k-points) and 19 s (3×3×3 k-mesh, bands at 17 k-points) on 4 vCPUs (AMD EPYC).", "Our DFT code, HSE06 single point with band energies (18 atoms, 3×3×3 k-mesh, bands at 3 k-points): 1.9 min on 16 vCPUs (AMD EPYC).", "Our DFT code, r²SCAN DFPT Γ-point phonons, permittivity and Born charges with their ground state (18 atoms, 32 k-points, further k-points of its own for the field's response): 56 s on 16 vCPUs (AMD EPYC).", "pydefect, finite-size charge corrections, 11 runs: 2 to 3 s each on 4 vCPUs (AMD EPYC), summing to 27 s.", "Its runs, timed or not, include those on the perfect crystal, and the semilocal search for the defect's structures."]}}